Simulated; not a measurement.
{"formula": "Co3Ni2", "space_group": "R-3m", "property": "relaxed structure and formation energy", "method": {"name": "r²SCAN", "program": "dft", "known_error": "On magnetic metals in our tests, it missed measured formation enthalpies by 0.08 eV per atom and volumes by 2% on average. Its competing phases and elements may have used one too. Put on one zero, their energies agreed within 0.13 meV per atom in nine of ten, but about one magnetic run in fifty ended in another state."}, "notes": ["A learned potential took the relaxation's first steps, and DFT finished it. No distortion of lower symmetry was looked for, except any that an order of spins or orbitals brings, so the crystal may be unstable against one.", "The hull is built from a list of measured and predicted phases of these elements, in the same method. Most of those were relaxed by a learned potential and then loosely by DFT, which in a few left the potential's cell as it was.", "In our tests the cohesive energies of 22 transition metals missed by 0.4 eV per atom on average, and a compound carries its elements' errors in proportion.", "The states at the Fermi level are averaged over about 0.1 eV.", "A label such as Co1 counts that element's sites, in the structure's order.", "The formation energy is relative to ferromagnetic fcc Co (lower in r²SCAN than its usual form) and ferromagnetic fcc Ni.", "r²SCAN puts the magnetic metals Cr, Fe and Co too low in energy beside many of their compounds, so one that has been made can seem unstable, most of all where that element is among its competing phases. In our tests, the formation energies of CoSb, Co₂P, Zr₂Co, HfCo₂, FeGe, FeSi and Cr₃Si lay about 0.1 to 0.2 eV per atom above measured ones, but those of Pt's alloys with Cr or Fe (CrPt₃, FePt, FePt₃ and Fe₃Pt) lay about as far below.", "r²SCAN can give a metal moments that are too large, or that the real one lacks, and can choose the wrong order."], "caution": "Some of these results are doubtful; see the notes after them.", "structure": {"cell": {"a": 2.465, "c": 30.355}, "sites": [["Co", "3a", 0, 0, 0], ["Co", "6c", 0, 0, 0.4], ["Ni", "6c", 0, 0, 0.2001]], "relaxed_in": "r²SCAN", "before_relaxation": {"source": "a calculated one from the Alexandria database", "space_group": "R-3m", "cell": {"a": 2.489, "c": 30.532}, "sites": [["Co", "3a", 0, 0, 0], ["Co", "6c", 0, 0, 0.3996], ["Ni", "6c", 0, 0, 0.2004]]}}, "values": {"formation_energy_eV_per_atom": 0.008, "energy_above_hull_meV_per_atom": 31, "cohesive_energy_eV_per_atom": 4.69, "band_gap_eV": 0.0, "states_at_fermi_level_per_eV_per_atom": 0.89, "unenhanced_sommerfeld_coefficient_mJ_per_K2_per_mol_of_atoms": 2.1, "density_g_per_cm3": 9.17, "volume_Å3_per_atom": 10.65, "magnetic_order": "ferromagnetic", "kind_of_order_is_decided_in_this_method": true, "net_moment_μB_per_formula_unit": 6.95, "dimensions_of_bonding": 3, "is_polar": false, "nearest_neighbours_Å": {"Co–Co": 2.47, "Ni–Ni": 2.47}, "neighbours": {"Co1": "12 Co at 2.47 Å [cuboctahedron]", "Co2": "9 Co at 2.47 Å and 3 Ni at 2.47 Å [cuboctahedron]", "Ni": "9 Ni (6 at 2.47 and 3 at 2.48 Å) and 3 Co at 2.47 Å [cuboctahedron]"}, "lowest_mixture_of_other_formulas": [{"formula": "CoNi", "space_group": "Pmma", "share_of_atoms": 0.6, "formation_energy_eV_per_atom": -0.024, "structure_is_from": "our own calculations"}, {"formula": "Co3Ni", "space_group": "P6_3/mmc", "share_of_atoms": 0.4, "formation_energy_eV_per_atom": -0.021, "structure_is_from": "the Materials Project"}], "energy_above_that_mixture_meV_per_atom": 31}, "measured": ["Measured on Co0.6Ni0.4 (alloy, Fm-3m): saturation moment per atom 1.33 μB."], "notes_on_the_results": {"notes": ["Another structure of this formula, one built by analogy with a form of Fe₃Ni₂, in space group P4/mmm, lies 11 meV per atom below the crystal. That structure has a formation energy of −0.003 eV per atom and 10.7 Å³ per atom, and is listed with 10 atoms in its primitive cell. On its own mesh of k-points, that structure's gap is zero in r²SCAN."]}, "run_times": {"relaxation_and_ground_state": ["The learned potential PET-OMat, first guess at the structure, which DFT may not use (5 atoms): 9 s on 4 vCPUs (Intel Xeon).", "r²SCAN single point, 10 runs: from 6 s (5 atoms, 1,024 k-points, light settings) to 4.6 min (20 atoms, 400 k-points, spin-polarised, light settings) on 4 vCPUs, summing to 6.3 min.", "r²SCAN single point, 3 runs (10 atoms, spin-polarised): from 12 s (800 k-points) to 18 s (512 k-points, light settings) on 16 vCPUs, summing to 48 s.", "r²SCAN relaxation, 2 runs (5 atoms, spin-polarised): 13 s (675 k-points, 6 steps) and 17 s (1,600 k-points, 4 steps) on 4 vCPUs.", "r²SCAN relaxation, 2 runs (spin-polarised, 6 steps): 4 s (10 atoms, 378 k-points) and 5 s (20 atoms, 225 k-points) on one H100 GPU.", "r²SCAN relaxation (10 atoms, 484 k-points, spin-polarised, 5 steps): 8 s on 16 vCPUs (AMD EPYC).", "r²SCAN single point, 5 runs (spin-polarised, light settings): from 1.9 min to 5.4 min (both of those: 5 atoms, 1,024 k-points) on 4 vCPUs, summing to 15 min.", "r²SCAN single point, 4 runs (10 atoms, 512 k-points, spin-polarised, light settings): 21 s to 2.0 min each on 16 vCPUs (AMD EPYC), summing to 4.8 min.", "r²SCAN single point with band energies (5 atoms, 1,600 k-points, bands at 525 k-points, spin-polarised): 37 s on 4 vCPUs (Intel Xeon Platinum 8488C).", "Together these used 3.1 vCPU-hours and 9 s of an H100."]}}